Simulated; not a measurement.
{"formula": "Ba6Au2I3Br", "space_group": "C2/m", "property": "orbital make-up of the electronic states", "method": {"name": "r²SCAN+rVV10, with Löwdin's projections of the states", "program": "our DFT code", "known_error": "In our tests on 61 crystals, our DFT code and VASP agreed within 0.05 eV on a centre and 1 point on a share nine times in ten, but another choice of orbitals often changes a share by 10 to 60% of itself, and typically moves a centre by 0.1 eV, or by 0.3 for an early metal's d and 0.7 for a metal's p."}, "notes": ["Our DFT code projects the states on free atoms' orbitals, made orthogonal by Löwdin's method, and our own script averages over energy, so counts and shares are approximate.", "A shell's centre is the mean energy of the middle 80% of its filled states, over all its element's atoms, and its marks are the means around their 10% and 90% points. Its count includes its share of the bonds, so a formally empty shell has one too.", "Energies are from the valence-band top, and states are counted down to −12 eV, or −17 for Ba 5p, I 5p and Br 4p. A shell may have gaps between its marks, so its centre is a mean and needn't be a level. Weight in a distant band can pull a mark far out, and the centre too.", "The shares of the highest filled and the lowest empty state are means over any states that are degenerate with them. Those within 0.3 eV can differ, since a flatter band nearby can outweigh that state.", "The rest of the states lies in shells that aren't named, such as most elements' outer s, or in no orbital, as between the atoms. Most metals' empty p shells aren't projected on, so their neighbours' counts and shares take in part of that weight.", "The empty d shell of Ba is projected on for the shares, and not for the counts.", "The d shell of Ba is wide enough to take in part of the neighbours' states, so its weight in the filled states can be too high.", "These states are calculated without spin–orbit coupling, which would split Au 5d, Ba 5p, Br 4p and I 5p.", "The remaining notes are on the crystal's structure and ground state.", "The ground state's two gaps alone don't show whether spin–orbit coupling has inverted the bands.", "r²SCAN+rVV10 can choose the wrong magnetic order, or give one to a crystal that really has none."], "structure": {"cell": {"a": 8.274, "b": 14.298, "c": 8.889, "beta": 107.8}, "sites": [["Ba", "4i", 0.2177, 0, 0.2093], ["Ba", "8j", 0.2472, 0.3237, 0.213], ["Au", "4g", 0, 0.1677, 0], ["I", "2c", 0, 0, 0.5], ["I", "4h", 0, 0.342, 0.5], ["Br", "2b", 0, 0.5, 0]], "relaxed_in": "r²SCAN+rVV10", "starting_structure": "a calculated one from the Alexandria database"}, "values": {"filled_shells": {"Ba 5p": {"electrons_per_atom": 6.0, "centre_eV": -14.55, "lower_mark_eV": -14.8, "upper_mark_eV": -14.3}, "Au 5d": {"electrons_per_atom": 9.8, "centre_eV": -4.52, "lower_mark_eV": -4.7, "upper_mark_eV": -4.4}, "I 5p": {"electrons_per_atom": 5.7, "centre_eV": -5.0, "lower_mark_eV": -5.5, "upper_mark_eV": -4.5}, "Br 4p": {"electrons_per_atom": 5.8, "centre_eV": -5.78, "lower_mark_eV": -5.9, "upper_mark_eV": -5.3}}, "shares_within_0.3_eV_of_the_valence_band_top_percent": {"Ba 5d": 67, "I 5p": 3, "Br 4p": 1, "the rest": 29}, "shares_within_0.3_eV_of_the_conduction_band_bottom_percent": {"Ba 5d": 82, "Au 5d": 3, "I 5p": 1, "the rest": 14}, "shares_of_the_highest_filled_state_percent": {"Ba 5d": 65, "I 5p": 5, "Br 4p": 1, "the rest": 29}, "shares_of_the_lowest_empty_state_percent": {"Ba 5d": 84, "Au 5d": 6, "the rest": 10}}, "ground_state": {"method": "r²SCAN+rVV10", "program": "our DFT code", "energy_above_hull_meV_per_atom": null, "magnetic_order": "antiferromagnetic"}, "notes_on_the_results": {"notes": ["The highest energy at which Ba 5p holds most of the states is −14.08 eV, and the next band begins 8.10 eV above that.", "The remaining notes are on the crystal's structure and ground state.", "The spin density's absolute value adds up to 3.29 μB per formula unit, and the moments within atomic spheres, without their signs, to 0.26. Before it's relaxed, this state lies 7.8 meV per atom below the one without spin. DFT often gives a crystal a spread spin that the real one lacks, so that spin, and any gap that it opens, may not be real.", "The energy above the hull has no value, since the competing phases weren't searched for spins that no one atom holds, which could lower them too."]}, "run_times": {"this_property": ["Our DFT code, r²SCAN+rVV10 single point with density of states, 4 runs (12 atoms, 100 k-points, 448-point k-mesh for the density of states, spin-polarised): 4.5 to 6.7 min each on 16 vCPUs (Intel Xeon), summing to 23 min.", "Of these, the runs added for the analysis of the shells (methods run: r²SCAN+rVV10) used 2.7 vCPU-hours.", "A calculation may also rest on runs that weren't added for it."]}}